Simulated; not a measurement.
{"formula": "ScV4Ru5", "space_group": "P4/mmm", "property": "altermagnetism and spin splitting", "method": {"name": "r²SCAN", "program": "dft", "known_error": "Its classing of a given order agreed with a second analysis for all 137 antiferromagnets in our tests, so it is as sure as the calculated order and structure."}, "notes": ["The remaining notes are on the crystal's structure and ground state.", "r²SCAN can give a metal moments that are too large, or that the real one lacks, and can choose the wrong order."], "caution": "The crystal's structure or ground state is in some doubt; see the notes after the results.", "structure": {"cell": {"a": 3.021, "c": 15.287}, "sites": [["Sc", "1a", 0, 0, 0], ["V", "2g", 0, 0, 0.2058], ["V", "2g", 0, 0, 0.4022], ["Ru", "1d", 0.5, 0.5, 0.5], ["Ru", "2h", 0.5, 0.5, 0.1148], ["Ru", "2h", 0.5, 0.5, 0.3082]], "relaxed_in": "r²SCAN", "starting_structure": "a calculated one from the Alexandria database"}, "values": {"is_altermagnet": false, "largest_spin_moment_within_a_sphere_μB": 0.74}, "ground_state": {"method": "r²SCAN", "program": "dft", "energy_above_hull_meV_per_atom": 21, "magnetic_order": "antiferromagnetic", "kind_of_order_is_decided_in_this_method": false}, "notes_on_the_results": {"notes": ["In the calculated order, spins are parallel out to 6.04 Å, and opposed in all of the V1–V1 pairs at 6.29 Å and in none of the V1–V2 pairs at 6.71 Å. An element's sites are numbered as they come in the structure. The real crystal's pattern can be another.", "It isn't an altermagnet, since a translation takes one spin's atoms to the other's, which makes the two spins' bands the same at every k-point. None of the orders that were searched is one.", "The remaining notes are on the crystal's structure and ground state.", "The magnetic order is undecided, since the lowest states are too close to rank with confidence."]}}